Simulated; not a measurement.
{"film": "TiSi2", "face": "C54-TiSi₂(131)", "precursor": "Ti(CH3)Cl3", "co_reactants": ["SiHCl3", "H2"], "about": "A calculated cycle of thermal atomic layer deposition (ALD), in growth on one face of the film itself, so it says nothing of nucleation on another material. Its values are calculated, and use a measurement only where they say so. The precursor and the process may never have been tried, and volatility wasn't calculated. * marks an adsorbed species, (g) a gas and (s) a solid. Formulas show which atoms are joined, and no multiple bonds.", "caveat": "In rev-vdW-DF2's tests of this slab with Cl, CO and an adatom, a finer k-mesh than the energies' moved an energy of adsorption by up to 0.01 eV (0.8%), a wider cell (where the site was the same) by 0.008 eV (0.5%), and more held layers by 0.01 eV (0.7%), where the percentages are of those energies' mean size. By rev-vdW-DF2's static energies this ending would take up more Si even at the film's Si-poor limit, so a lone fragment here binds to a face that would probably be partly covered. The film is taken to be this form of the crystal, though it may grow in another, or be amorphous.", "series": ["Thermal ALD on C54-TiSi₂(131) with SiHCl3 and then H2, in which the metal's precursor changes", "Thermal ALD on C54-TiSi₂(131) from Ti(CH3)Cl3, in which the co-reactant changes", "Thermal ALD from Ti(CH3)Cl3 and SiHCl3 and then H2, in which the film or its face changes"], "conditions": "Ti(CH3)Cl3 at 10 Pa for 2 s, then SiHCl3 at 100 Pa for 10 s, then H2 at 100 Pa for 10 s, each followed by 5 s in vacuum.", "method": {"slab": "The slab was cut from the crystal at rev-vdW-DF2's lattice (a = 4.805, b = 8.267, c = 8.541 Å), and is 7.5 Å thick, with its lowest 50% of atoms held and Si and Ti outermost. In rev-vdW-DF2 its surface energy is 10% above that of the lowest face that was tried, (111), at chemical potentials midway between those of the film's equilibria with its two neighbouring solids.", "dft": "Plane-wave PAW DFT in our DFT code. Each adsorbed fragment and each step was calculated alone on a slab about 11 to 14 Å wide. Learned potentials proposed poses and paths, and rev-vdW-DF2 gave the structures and the adsorbates' harmonic vibrations. r²SCAN+rVV10, optB88-vdW and RPBE are single points on those. optB88-vdW is close kin to rev-vdW-DF2, so their agreement shows little. RPBE has no dispersion, and can leave a molecule unbound on those structures, which acts as a false barrier to its landing, so its kinetics means little for bulky precursors.", "network": "The steps were listed by rule: the loss of each ligand, the scissions of small fragments, chosen transfers of H and of ligands, and the ways to volatile products. A step outside that list may be faster. A metal complex or silane that any of our cycles doses is taken only in the pose in which it lands, even where a step makes it on the face. Some have a form that is lower by 0.2 to about 2 eV, so such a step can be far too slow. No step here joins C* to C2*, which can matter. ", "rates": "Harmonic transition-state theory, on the adsorbates' own modes less a saddle's lowest, with those under 50 cm⁻¹ raised to that, and ideal gases with their full entropy. There's no tunnelling, and equivalent paths count once. Diffusion and a molecule's landing in its adsorbed state are assumed to have no barrier. An atom joins or leaves a solid, with no barrier, as a bare adatom. On a flat face a lone one usually lies well above the solid, so the last ligand may leave more easily at a real step or island. A metal atom can also do so with one of the face's O, as at a kink, and in a further run with one halogen. Either can give etching, which may or may not be real. Where DFT's layers of a compound film's own elements, or of Al or Zn, gather into islands, atoms also pass straight between those and the solids, which can speed etching as well as growth, though a step's values are a lone adatom's. Other atoms first have to leave theirs.", "simulation": "Our own mean-field rate equations, with 15 sites a nm² and nothing fitted to measurements, ran from the clean face for up to 100 cycles. Residues can go on building up for thousands, so even a growth that isn't marked as still changing may later fall, or stop. By-products never return, one with a metal, Si or B but no C or H leaves no faster than its vapour pressure in that functional allows (where it isn't also a reactant, and the calculated solids and 100 Pa of O2 can make it up; RPBE's is often many powers of ten above the others', and can give false etching), and the face keeps its structure. In a cycle, residues stay on top and block the face, and a solid that their chemical potentials favour is only noted. The precursor was also run by itself, on the steps that all its cycles on this face share, and once more with its metal's carbides, nitrides, oxides and phosphides free to grow and one atomic layer of the film within reach. Any carbon of its own can also become graphite, with no barrier, in a third such run, and in no other. In those three its own O, and its N except on a nitride, are crowded as its other fragments are. No other solid has a surface of its own, so the model can miss the growth of an oxide that ends a real window. The cycles ended sooner only where they repeated exactly, or were very slow to integrate. Any others are marked as still changing if their deposit varied by over 5% plus 0.005 atoms a nm² in the last 30, unless they swing. A swing's mean can depend on the time steps. The metal and each calculated compound of the film's two elements can grow, with no barrier to nucleation or to mixing, though a bare metal atom reaches a compound only through its pure solid, and one atomic layer of the earlier film can react in each cycle, or in the whole of a reactant's run by itself. Many windows rest on that depth. Si or B that nothing takes up stays adsorbed, so its dose limits itself by assumption. Bare foreign adatoms that are under 1e-20 a site name no solid, unless the face also holds islands of them, or bare carbon chains.", "crowding": "A fragment's binding weakens as in DFT's layers of it, or of one with the same two or more atoms other than H, and steeply beyond the densest, which a small cell can make too sharp for a large ligand. Any other, and NH3, is raised by the layer's spreading pressure times its van der Waals footprint, and if it's volatile by at most its binding. Any attraction in DFT's layers is left out, unless single atoms gather into islands. A gas with a calculated vapour pressure counts as volatile above 1e-4 Pa, a sharp switch that can itself start or stop the growth. Only this cycle's own layers lend their curves, so another cycle on this face may crowd the same fragment differently. A molecule that may lie on top of the layer takes almost no room, so one that evaporates slowly can pile up past a layer. A metal complex's saddle is raised as its reactants are, and any other by the mean of its two sides. There are no hydrogen bonds between unlike species, so NH3 and H2O are hindered too much. In 5678 of our rev-vdW-DF2 calculations of a fragment or a saddle in a layer of another, made after this rule was chosen, the mean rise was 0.52 eV, and 0.80 eV by this rule, whose mean error was 0.50 eV (77% of the rises' mean size). 40% of those layers were of O, CO, Cl or F, and 75% on pure metals. A full layer can jam, since a step's products need their whole size in it, which can give a false lack of growth. Growth can be very sensitive to those sizes: making one residue 7% smaller cut one cycle's a hundredfold, and giving fragments that differ only in H their own sizes, in place of one, moved some onsets by over 200 K, in several functionals alike. The model also assumes that H crowds only H, that bare metal atoms crowd only each other, that a co-reactant's own O, N, halogen, Si, B, Al or Zn species crowd only each other (but for O beside a halide or oxide precursor), and that all the rest crowd each other. In DFT's layers those groups do crowd each other. The assumption stands in for a real layer's defects and for reactions on top of it, so the groups' amounts can add up to more than a real face holds. One further run has a single group."}, "checks_against_measurements": ["This model missed our pass mark against published processes (70% of each outcome right, and temperatures within 50 K, better than guessing their median and 75% in order). So did an earlier version, whose cases guided its changes. It ran at its own doses, on flat faces, and is fitted to no case, but wasn't built blind to any. Growth counted, self-limited or not, at any temperature that the paper tried, unless one foreign solid stayed favoured. The figures are rev-vdW-DF2's. Its new cases are too few for a pass. Of 6 processes that grew the metal, it grew it in 3, but all of those are just old cases with one more dose. In 6 that grew an oxide or a nitride, it grew no metal, but nothing else either. For 7 precursors, its temperatures of decomposition were a mean 219 K from the published ones (42% of the absolute temperature; +162 K with its sign), or 120 K (23%; +40 K) if their carbon can become graphite, against 85 K for guessing their median. Many of the published ones are only upper bounds, and one is disputed. On the old cases, which are no test of the changes, it grew the metal in 19 of the 24 that did (RPBE in 4, and rev-vdW-DF2 in 2 if every adsorbate crowds every other), and wrongly in 3 of the 11 that didn't. It was off by 78 K (16%; +58 K) in 18 lowest reported temperatures of growth, against 47 K for guessing, and by 267 K (50%; +255 K) in 8 of decomposition, or 126 K (24%; +37 K) with graphite, against 86 K. Temperatures outside 50 to 650 °C count as those ends, and without graphite 9 of the 15 precursors didn't decompose below 650 °C. Most of the processes that grew the metal burn the ligands of Ru, Rh or Ir, and none confirms the model's growth from a chloride, or of a silicide or an aluminide.", "The model also missed our pass mark on published processes for Co, Cu, Ni, Pt, W and four nitrides, with no silicide or aluminide among them. They were listed beforehand, but the model was then changed after runs on closely related cycles, and a few weren't calculated. In rev-vdW-DF2 it grew the metal in 13 of 15 that did (7 if every adsorbate crowds every other, and 4 in RPBE), though two of those were only a Cu precursor's own decomposition. The count stayed at 13 until more of nitrogen's steps were added, which made it 14, but that came after these results had been seen, so the gain is no test. It grew the metal in just 2 of 12 more that had been set aside as poorer tests. It grew a conducting nitride in 2 of 10 that did, and only from 450 °C. Of 28 that gave an oxide, another nitride or nothing, it wrongly grew the conductor in 11 (4 with that crowding), and nothing in 14. With O₂ or O₃ as the only co-reactant, all 12 processes of Co, Cu, Ni and W really gave oxides, but it gave the metal in 7. It was off by a mean 122 K (23% of the absolute temperature; +89 K with its sign) in 11 lowest reported temperatures of growth, most of all on the nitrides, against 79 K for guessing their median. In 11 temperatures of decomposition, many only bounds and none on Cu or Ni, it was off by 264 K (51%; +264 K), or 135 K (26%; +84 K) with graphite, against 66 K. Those figures count as 650 °C the 2 that didn't grow below that, and the 7 that didn't decompose (1 with graphite).", "Against the tabulated enthalpies of 26 whole reactions of 12 precursors (halides, carbonyls and RuO₄), for each molecule of precursor, the mean absolute error was 1.57 eV (47% of the mean size) in rev-vdW-DF2, 1.59 (47%) in r²SCAN+rVV10, 1.94 (57%) in optB88-vdW and 1.76 (52%) in RPBE. Every one was too far uphill in every method, so the methods' spread doesn't show this error. VASP repeated three of them in all but RPBE, and was a further 0.05 to 0.36 eV uphill (2% to 13% of the error). In rev-vdW-DF2, 93 differences between them of over 0.3 eV (5.1 on average) were 15% off, and 95% had the right sign. So rev-vdW-DF2 missed our pass mark (0.5 eV and 15%). For 3 that burn two precursors' ligands, the mean absolute error was 5.53 eV (8.9% of the mean size) in rev-vdW-DF2, 4.46 (7.1%) in r²SCAN+rVV10, 5.67 (9.1%) in optB88-vdW and 4.88 (7.8%) in RPBE. So rev-vdW-DF2 missed our pass mark (the same).", "Against 15 barriers of small molecules on Ru, Rh, Ir and NiAl, derived from measurements (three are those of functionals that match molecular beams, one of them RPBE), the mean absolute error was 0.41 eV (46% of the mean size) in rev-vdW-DF2, 0.50 (55%) in r²SCAN+rVV10, 0.35 (39%) in optB88-vdW and 0.16 (18%) in RPBE. On average rev-vdW-DF2 put the 7 from the gas 0.56 eV (77%) too low, the 5 splittings on the surface 0.29 eV (31%) too low and the 3 recombinations 0.28 eV (22%) too high. In rev-vdW-DF2, 29 differences between them of over 0.2 eV (0.87 on average) were 58% off, and 86% had the right sign. So rev-vdW-DF2 missed our pass mark (0.2 eV and 25%, with differences under 50% off and 85% right in sign). RPBE met it. Trends between faces are barely tested. No measured case had a halogen, a precursor or a large ligand, or was on Mo or a silicide.", "Against 9 binding energies of H, O and small molecules on Ru, Rh and Ir, derived from measurements, the mean absolute error was 0.33 eV (29% of the mean size) in rev-vdW-DF2, 0.49 (43%) in r²SCAN+rVV10, 0.33 (29%) in optB88-vdW and 0.29 (25%) in RPBE. In rev-vdW-DF2, all of them were too strong. RPBE's error is mostly that of NH₃ and two alkanes, which it binds too weakly or not at all. In rev-vdW-DF2, 7 differences between them of over 0.2 eV (0.61 on average) were 25% off, and 100% had the right sign. So rev-vdW-DF2 missed our pass mark (0.2 eV and 25%, with differences under 50% off and 85% right in sign). Trends between faces are barely tested. No measured case had a halogen, a precursor or a large ligand, or was on Mo or a compound."], "this_network": {"fragments": 54, "steps": {"with a saddle": 79, "with no saddle on their lowest proposed path": 3, "with an estimated top": 2, "dropped, since a fragment of theirs falls apart by itself": 2, "left out for want of a value": 1}, "layers": 12, "left_out": ["SiCl* + H* → HCl* + Si*"]}, "how_steps_are_given": "Each functional's list is the reaction energy and the barrier (electronic, in eV), and log10 of the rate constant per second at 200, 300 and 400 °C. All are for the bare face, and count from reactants that lie apart, so crowding changes them. A rate is the constant times each reactant's coverage, and a landing's is for one site at its dose's pressure. The bonds and the prefactor are rev-vdW-DF2's, and the prefactor goes with the electronic barrier at 300 °C. The lists of fastest steps rank only scissions, chosen transfers and desorption, and not additions or most other reverse steps, which may be faster.", "cycle": {"simulation": "rev-vdW-DF2's at 300 °C", "outcome": "self-limited growth", "its last cycle's balance for each Ti atom, to two figures, without traces but with side reactions, which an endless supply of gas can make huge": "15 Ti(CH3)Cl3(g) + 4.4 SiHCl3(g) → 0.99 TiSi2(s) + 9.2 TiCl4(g) + 4.7 TiCl3(g) + 2.4 SiCl2(g) + 0.71 C2H4(g) + 2.6 C2H2(g) + 3.1 H2(g) + 0.49 CH3(g) + 7.8 CH4(g) + 2.2 HCl(g)", "doubt": "For its gases to leave at 300 °C, the model's crowding has to weaken their binding: TiCl4's by at least 1.1 eV, TiCl3's by at least 2.2 eV and SiCl2's by at least 1.3 eV. On a real face they may stay, or react in another way.", "route": "One closed route along that cycle's net flows, for one unit of TiSi2. Others run beside it, so its net reaction needn't be the balance. On balance this route takes up no H2.", "net": {"reaction": "10 Ti(CH3)Cl3(g) + 2 SiHCl3(g) → TiSi2(s) + 9 TiCl4(g) + 4/3 C2H2(g) + 22/3 CH4(g)", "electronic energy, and free energy at 200, 300 and 400 °C with each gas at 1 bar, in eV": {"rev-vdW-DF2": [-5.12, -7.1, -7.54, -7.96], "r²SCAN+rVV10": [-4.27, -6.24, -6.69, -7.11], "optB88-vdW": [-4.63, -6.61, -7.05, -7.48], "RPBE": [-5.03, -7.0, -7.45, -7.87]}, "agreement": "The functionals agree on the sign at 300 °C, where they differ by up to 0.85 eV, or 12% of its mean size.", "by_other_methods": {"about": "Enthalpy at 298 K, partly from measurement. The gases and the solid's free atoms are in each method, in Gaussians, with rev-vdW-DF2's vibrations. The atoms condense by their elements' measured enthalpies of sublimation (CRC Handbook, 2000), and a compound forms from its elements in rev-vdW-DF2. It has no spin–orbit coupling, whose lowering of a heavy atom would put deposition further downhill. No rate or simulation uses it. Against the tabulated enthalpies of 12 reductions of gaseous halides and oxides by H₂, the mean absolute error was 0.46 eV (20% of the mean size) in ωB97M-V, 0.55 (23%) in ωB97M(2) and 0.35 (15%) in CCSD(T). So ωB97M-V missed our pass mark (0.5 eV and 15%). On the 26 reactions by which the slabs' methods were checked, the mean absolute error was 0.72 eV (21% of the mean size) in ωB97M-V, 0.85 (25%) in ωB97M(2) and 0.32 (9.4%) in CCSD(T). On the 3 that burn ligands, the mean absolute error was 1.68 eV (2.7% of the mean size) in ωB97M-V, 1.68 (2.7%) in ωB97M(2) and 0.32 (2.1%) in CCSD(T) (on the 1 that gave a value). No scored case had Rh or Ir.", "enthalpy_at_25_°C_eV": {"CCSD(T)": -4.23, "ωB97M-V": -3.6, "ωB97M(2)": -4.87}}}, "doses": [{"dose": "Ti(CH3)Cl3", "sum": "10 Ti(CH3)Cl3(g) + 4 Cl* + 2 Si* → TiSi2(s) + 8 TiCl4(g) + TiCl2* + 4/3 C2H2(g) + 41/6 CH4(g) + 1/4 C2*", "steps": [{"step": "Ti(CH3)Cl3(g) → Ti(CH3)Cl3*", "times": "10", "rev-vdW-DF2": [-3.15, 0.0, 3.8, 3.8, 3.7], "r²SCAN+rVV10": [-3.23, 0.0, 3.8, 3.8, 3.7], "optB88-vdW": [-3.13, 0.0, 3.8, 3.8, 3.7], "RPBE": [-1.48, 0.0, 3.8, 3.8, 3.7]}, {"step": "Ti(CH3)Cl3* → TiCl3* + CH3*", "times": "10", "note": "Its lowest proposed path had no saddle. Any further barrier is the height of a pose on that path over the lowest one.", "rev-vdW-DF2": [-0.87, 0.0, 13.0, 13.1, 13.1], "r²SCAN+rVV10": [-1.03, 0.0, 13.0, 13.1, 13.1], "optB88-vdW": [-0.91, 0.0, 13.0, 13.1, 13.1], "RPBE": [-1.11, 0.0, 13.0, 13.1, 13.1], "log10_prefactor": 13.1}, {"step": "TiCl3* → TiCl2* + Cl*", "times": "2", "rev-vdW-DF2": [-0.17, 0.72, 4.7, 6.1, 7.0], "r²SCAN+rVV10": [-0.11, 0.82, 3.7, 5.2, 6.3], "optB88-vdW": [-0.17, 0.77, 4.2, 5.6, 6.6], "RPBE": [-0.16, 0.88, 3.0, 4.7, 5.8], "bonds_at_the_saddle": "Ti–Cl 3.29 Å", "log10_prefactor": 12.4}, {"step": "TiCl2* → TiCl* + Cl*", "rev-vdW-DF2": [0.85, 1.15, 0.5, 2.7, 4.2], "r²SCAN+rVV10": [0.92, 1.27, -0.7, 1.6, 3.3], "optB88-vdW": [0.84, 1.16, 0.4, 2.6, 4.1], "RPBE": [0.79, 1.19, 0.1, 2.3, 3.9], "bonds_at_the_saddle": "Ti–Cl 3.40 Å", "log10_prefactor": 12.8}, {"step": "TiCl* → Ti* + Cl*", "rev-vdW-DF2": [0.63, 0.82, 3.6, 5.2, 6.2], "r²SCAN+rVV10": [0.68, 0.88, 3.0, 4.7, 5.8], "optB88-vdW": [0.6, 0.81, 3.7, 5.2, 6.3], "RPBE": [0.62, 0.87, 3.2, 4.8, 5.9], "bonds_at_the_saddle": "Ti–Cl 5.00 Å", "log10_prefactor": 12.4}, {"step": "TiCl3* + Cl* → TiCl4*, with no saddle by assumption", "times": "8", "note": "Many starts of TiCl4* fell apart as they relaxed on the learned potential PET-MAD, so the simulation lets it split and rejoin with no saddle, beside any path that has one. DFT didn't test that.", "reaction_energy_eV": {"rev-vdW-DF2": 1.0, "r²SCAN+rVV10": 1.05, "optB88-vdW": 1.11, "RPBE": 1.45}}, {"step": "TiCl4* → TiCl4(g)", "times": "8", "rev-vdW-DF2": [3.29, 3.29, -16.9, -11.0, -6.9], "r²SCAN+rVV10": [3.49, 3.49, -19.1, -12.8, -8.4], "optB88-vdW": [3.26, 3.26, -16.6, -10.7, -6.6], "RPBE": [1.53, 1.53, 1.8, 4.4, 6.3], "log10_prefactor": 17.9}, {"step": "CH3* → CH2* + H*", "times": "19/6", "rev-vdW-DF2": [0.02, 0.8, 5.5, 6.7, 7.6], "r²SCAN+rVV10": [0.04, 0.84, 5.0, 6.3, 7.3], "optB88-vdW": [0.06, 0.83, 5.1, 6.4, 7.4], "RPBE": [0.19, 0.89, 4.5, 5.9, 6.9], "bonds_at_the_saddle": "C–H 1.67 Å", "log10_prefactor": 13.7}, {"step": "CH2* → CH* + H*", "times": "19/6", "rev-vdW-DF2": [0.16, 0.8, 5.6, 7.0, 7.9], "r²SCAN+rVV10": [0.13, 0.88, 4.8, 6.2, 7.3], "optB88-vdW": [0.1, 0.83, 5.3, 6.7, 7.6], "RPBE": [0.25, 0.82, 5.4, 6.7, 7.7], "bonds_at_the_saddle": "C–H 1.66 Å", "log10_prefactor": 13.9}, {"step": "2 CH* → C2H2*", "times": "19/12", "rev-vdW-DF2": [0.04, 1.18, 0.7, 2.9, 4.4], "r²SCAN+rVV10": [0.25, 1.38, -1.4, 1.1, 2.9], "optB88-vdW": [0.15, 1.29, -0.4, 2.0, 3.6], "RPBE": [-0.13, 1.12, 1.4, 3.4, 4.9], "bonds_at_the_saddle": "C–C 2.20 Å", "log10_prefactor": 13.3}, {"step": "C2H2* → C2H2(g)", "times": "4/3", "rev-vdW-DF2": [2.89, 2.89, -12.8, -7.6, -3.9], "r²SCAN+rVV10": [3.11, 3.11, -15.1, -9.5, -5.5], "optB88-vdW": [2.84, 2.84, -12.3, -7.2, -3.6], "RPBE": [2.25, 2.25, -6.0, -1.9, 0.9], "log10_prefactor": 17.8}, {"step": "Ti* → Ti(s)", "reaction_energy_eV": {"rev-vdW-DF2": -0.28, "r²SCAN+rVV10": -0.21, "optB88-vdW": -0.27, "RPBE": -0.27}}, {"step": "1/2 Ti(s) + Si* → 1/2 TiSi2(s)", "times": "2", "reaction_energy_eV": {"rev-vdW-DF2": -0.21, "r²SCAN+rVV10": -0.22, "optB88-vdW": -0.13, "RPBE": -0.18}}, {"step": "C2H2* + H* → CH2CH*", "times": "1/4", "rev-vdW-DF2": [-0.13, 0.56, 7.4, 8.4, 9.1], "r²SCAN+rVV10": [-0.15, 0.55, 7.6, 8.5, 9.2], "optB88-vdW": [-0.13, 0.6, 6.9, 8.0, 8.8], "RPBE": [-0.15, 0.65, 6.5, 7.6, 8.5], "bonds_at_the_saddle": "C–H 1.49 Å", "log10_prefactor": 13.3}, {"step": "CH2CH* → CH2C* + H*", "times": "1/4", "rev-vdW-DF2": [0.22, 0.75, 6.4, 7.6, 8.5], "r²SCAN+rVV10": [0.28, 0.83, 5.6, 7.0, 7.9], "optB88-vdW": [0.22, 0.79, 6.0, 7.3, 8.2], "RPBE": [0.25, 0.79, 6.0, 7.3, 8.2], "bonds_at_the_saddle": "C–H 1.68 Å", "log10_prefactor": 14.3}, {"step": "CH2C* → CHC* + H*", "times": "1/4", "rev-vdW-DF2": [0.49, 1.07, 3.5, 5.3, 6.5], "r²SCAN+rVV10": [0.53, 1.12, 3.0, 4.9, 6.2], "optB88-vdW": [0.55, 1.13, 2.9, 4.8, 6.1], "RPBE": [0.68, 1.2, 2.2, 4.1, 5.6], "bonds_at_the_saddle": "C–H 1.72 Å", "log10_prefactor": 14.7}, {"step": "CHC* → C2* + H*", "times": "1/4", "rev-vdW-DF2": [0.15, 0.93, 4.2, 5.8, 6.9], "r²SCAN+rVV10": [0.16, 0.99, 3.6, 5.3, 6.5], "optB88-vdW": [0.17, 0.98, 3.7, 5.3, 6.5], "RPBE": [0.21, 1.0, 3.5, 5.2, 6.4], "bonds_at_the_saddle": "C–H 1.62 Å", "log10_prefactor": 14.0}, {"step": "CH3* + H* → CH4*", "times": "41/6", "rev-vdW-DF2": [-0.33, 0.63, 7.4, 8.5, 9.3], "r²SCAN+rVV10": [-0.35, 0.66, 7.1, 8.3, 9.1], "optB88-vdW": [-0.35, 0.63, 7.4, 8.5, 9.4], "RPBE": [-0.51, 0.54, 8.4, 9.3, 10.0], "bonds_at_the_saddle": "C–H 1.75 Å", "log10_prefactor": 14.1}, {"step": "CH4* → CH4(g)", "times": "41/6", "rev-vdW-DF2": [0.44, 0.44, 9.9, 10.6, 11.0], "r²SCAN+rVV10": [0.51, 0.51, 9.2, 10.0, 10.5], "optB88-vdW": [0.46, 0.46, 9.8, 10.4, 10.9], "RPBE": [0.04, 0.04, 13.0, 13.1, 13.1], "log10_prefactor": 14.5}]}, {"dose": "SiHCl3", "sum": "TiCl2* + 2 SiHCl3(g) → TiCl4(g) + 2 SiCl2* + H2(g)", "steps": [{"step": "SiHCl3(g) → SiHCl3*", "times": "2", "rev-vdW-DF2": [-0.97, 0.0, 4.8, 4.8, 4.8], "r²SCAN+rVV10": [-1.0, 0.0, 4.8, 4.8, 4.8], "optB88-vdW": [-1.03, 0.0, 4.8, 4.8, 4.8], "RPBE": [-0.01, 0.0, 1.1, 1.3, 1.4]}, {"step": "SiHCl3* → SiCl3* + H*", "times": "2", "note": "In DFT further bonds parted beyond its top.", "rev-vdW-DF2": [-1.33, 0.16, 12.4, 12.5, 12.6], "r²SCAN+rVV10": [-1.21, 0.27, 11.1, 11.5, 11.8], "optB88-vdW": [-1.24, 0.17, 12.2, 12.4, 12.5], "RPBE": [-1.06, 0.18, 12.1, 12.3, 12.4], "bonds_at_the_saddle": "Si–H 1.65 Å", "log10_prefactor": 13.9}, {"step": "SiCl3* → SiCl2* + Cl*", "times": "2", "rev-vdW-DF2": [-1.16, 0.05, 12.2, 12.3, 12.4], "r²SCAN+rVV10": [-1.36, 0.1, 11.7, 11.9, 12.1], "optB88-vdW": [-1.16, 0.04, 12.3, 12.4, 12.5], "RPBE": [-1.16, 0.07, 12.0, 12.2, 12.3], "bonds_at_the_saddle": "Si–Cl 2.76 Å", "log10_prefactor": 12.8}, {"step": "TiCl2* + Cl* → TiCl3*", "rev-vdW-DF2": [0.17, 0.89, 2.9, 4.5, 5.7], "r²SCAN+rVV10": [0.11, 0.93, 2.4, 4.1, 5.4], "optB88-vdW": [0.17, 0.94, 2.3, 4.0, 5.3], "RPBE": [0.16, 1.04, 1.3, 3.2, 4.6], "bonds_at_the_saddle": "Ti–Cl 3.29 Å", "log10_prefactor": 12.3}, {"step": "TiCl3* + Cl* → TiCl4*, with no saddle by assumption", "values": "as above"}, {"step": "TiCl4* → TiCl4(g)", "values": "as above"}, {"step": "2 H* → H2*", "rev-vdW-DF2": [0.09, 0.53, 7.7, 8.7, 9.4], "r²SCAN+rVV10": [0.08, 0.51, 8.0, 8.9, 9.5], "optB88-vdW": [0.07, 0.58, 7.2, 8.2, 9.0], "RPBE": [0.02, 0.5, 8.0, 8.9, 9.6], "bonds_at_the_saddle": "H–H 1.12 Å", "log10_prefactor": 13.3}, {"step": "H2* → H2(g)", "rev-vdW-DF2": [0.39, 0.39, 10.4, 10.9, 11.3], "r²SCAN+rVV10": [0.43, 0.43, 9.9, 10.5, 11.0], "optB88-vdW": [0.38, 0.38, 10.4, 11.0, 11.3], "RPBE": [0.17, 0.17, 12.7, 12.8, 12.9], "log10_prefactor": 14.3}]}, {"dose": "H2", "sum": "2 SiCl2* + H2(g) + 1/4 C2* → 1/2 CH4(g) + 4 Cl* + 2 Si*", "steps": [{"step": "SiCl2* → SiCl* + Cl*", "times": "2", "rev-vdW-DF2": [-0.21, 0.01, 12.2, 12.3, 12.3], "r²SCAN+rVV10": [-0.21, 0.02, 12.1, 12.2, 12.2], "optB88-vdW": [-0.27, 0.01, 12.3, 12.3, 12.4], "RPBE": [-0.42, 0.01, 12.3, 12.3, 12.3], "bonds_at_the_saddle": "Si–Cl 2.56 Å", "log10_prefactor": 12.4}, {"step": "H2(g) → H2*", "rev-vdW-DF2": [-0.39, 0.0, 5.8, 5.7, 5.7], "r²SCAN+rVV10": [-0.43, 0.0, 5.8, 5.7, 5.7], "optB88-vdW": [-0.38, 0.0, 5.8, 5.7, 5.7], "RPBE": [-0.17, 0.0, 5.8, 5.7, 5.7]}, {"step": "SiCl* → Cl* + Si*", "times": "2", "rev-vdW-DF2": [-1.02, 0.01, 12.1, 12.1, 12.1], "r²SCAN+rVV10": [-0.97, 0.02, 12.0, 12.0, 12.0], "optB88-vdW": [-1.07, 0.01, 12.1, 12.1, 12.1], "RPBE": [-0.91, 0.02, 12.0, 12.0, 12.1], "bonds_at_the_saddle": "Si–Cl 2.11 Å", "log10_prefactor": 12.2}, {"step": "H2* → 2 H*", "rev-vdW-DF2": [-0.09, 0.43, 8.0, 8.7, 9.1], "r²SCAN+rVV10": [-0.08, 0.42, 8.2, 8.8, 9.2], "optB88-vdW": [-0.07, 0.51, 7.2, 8.0, 8.5], "RPBE": [-0.02, 0.48, 7.6, 8.3, 8.8], "bonds_at_the_saddle": "H–H 1.12 Å", "log10_prefactor": 12.5}, {"step": "C2* + H* → CHC*", "times": "1/4", "rev-vdW-DF2": [-0.15, 0.78, 5.1, 6.6, 7.6], "r²SCAN+rVV10": [-0.16, 0.83, 4.6, 6.1, 7.2], "optB88-vdW": [-0.17, 0.81, 4.7, 6.2, 7.3], "RPBE": [-0.21, 0.79, 5.0, 6.5, 7.5], "bonds_at_the_saddle": "C–H 1.62 Å", "log10_prefactor": 13.4}, {"step": "CHC* + H* → CH2C*", "times": "1/4", "rev-vdW-DF2": [-0.49, 0.59, 6.8, 7.9, 8.7], "r²SCAN+rVV10": [-0.53, 0.59, 6.7, 7.9, 8.7], "optB88-vdW": [-0.55, 0.59, 6.8, 7.9, 8.7], "RPBE": [-0.68, 0.53, 7.4, 8.5, 9.2], "bonds_at_the_saddle": "C–H 1.72 Å", "log10_prefactor": 13.1}, {"step": "CH2C* + H* → CH2CH*", "times": "1/4", "rev-vdW-DF2": [-0.22, 0.53, 8.0, 8.9, 9.6], "r²SCAN+rVV10": [-0.28, 0.55, 7.8, 8.8, 9.5], "optB88-vdW": [-0.22, 0.58, 7.5, 8.5, 9.3], "RPBE": [-0.25, 0.54, 7.9, 8.9, 9.5], "bonds_at_the_saddle": "C–H 1.68 Å", "log10_prefactor": 13.6}, {"step": "CH2CH* → C2H2* + H*", "times": "1/4", "rev-vdW-DF2": [0.13, 0.69, 6.6, 7.7, 8.5], "r²SCAN+rVV10": [0.15, 0.69, 6.6, 7.7, 8.5], "optB88-vdW": [0.13, 0.73, 6.2, 7.3, 8.2], "RPBE": [0.15, 0.8, 5.4, 6.7, 7.6], "bonds_at_the_saddle": "C–H 1.49 Å", "log10_prefactor": 13.8}, {"step": "C2H2* → 2 CH*", "times": "1/4", "rev-vdW-DF2": [-0.04, 1.14, 2.0, 4.0, 5.4], "r²SCAN+rVV10": [-0.25, 1.14, 2.0, 4.0, 5.4], "optB88-vdW": [-0.15, 1.13, 2.1, 4.0, 5.4], "RPBE": [0.13, 1.25, 0.9, 3.1, 4.6], "bonds_at_the_saddle": "C–C 2.20 Å", "log10_prefactor": 14.0}, {"step": "CH* + H* → CH2*", "times": "1/2", "rev-vdW-DF2": [-0.16, 0.63, 6.7, 7.8, 8.7], "r²SCAN+rVV10": [-0.13, 0.75, 5.5, 6.8, 7.8], "optB88-vdW": [-0.1, 0.73, 5.7, 7.0, 8.0], "RPBE": [-0.25, 0.57, 7.4, 8.4, 9.2], "bonds_at_the_saddle": "C–H 1.66 Å", "log10_prefactor": 13.4}, {"step": "CH2* + H* → CH3*", "times": "1/2", "rev-vdW-DF2": [-0.02, 0.78, 4.4, 5.9, 6.9], "r²SCAN+rVV10": [-0.04, 0.8, 4.1, 5.7, 6.7], "optB88-vdW": [-0.06, 0.77, 4.5, 5.9, 7.0], "RPBE": [-0.19, 0.7, 5.2, 6.6, 7.5], "bonds_at_the_saddle": "C–H 1.67 Å", "log10_prefactor": 12.7}, {"step": "CH3* + H* → CH4*", "times": "1/2", "values": "as above"}, {"step": "CH4* → CH4(g)", "times": "1/2", "values": "as above"}]}]}, "competing_reactions": {"fastest_steps_of_each_reactant_and_ligand": {"Ti(CH3)Cl3*": [{"step": "Ti(CH3)Cl3* → TiCl3* + CH3*", "values": "as above"}, {"step": "Ti(CH3)Cl3* → Ti(CH3)Cl2* + Cl*, with no saddle by assumption", "note": "Many starts of Ti(CH3)Cl3* fell apart as they relaxed on the learned potential PET-MAD, so the simulation lets it split and rejoin with no saddle, beside any path that has one. DFT didn't test that.", "reaction_energy_eV": {"rev-vdW-DF2": -0.88, "r²SCAN+rVV10": -1.0, "optB88-vdW": -0.95, "RPBE": -1.19}}, {"step": "Ti(CH3)Cl3* → Ti(CH3)Cl2* + Cl*", "rev-vdW-DF2": [-0.88, 0.18, 11.1, 11.4, 11.6], "r²SCAN+rVV10": [-1.0, 0.13, 11.6, 11.8, 12.0], "optB88-vdW": [-0.95, 0.17, 11.1, 11.4, 11.6], "RPBE": [-1.19, 0.13, 11.6, 11.8, 11.9], "bonds_at_the_saddle": "Ti–Cl 3.69 Å", "log10_prefactor": 12.9}, {"step": "Ti(CH3)Cl3* → Ti(CH3)Cl3(g)", "rev-vdW-DF2": [3.15, 3.15, -14.0, -8.4, -4.4], "r²SCAN+rVV10": [3.23, 3.23, -15.0, -9.1, -5.1], "optB88-vdW": [3.13, 3.13, -13.9, -8.3, -4.3], "RPBE": [1.48, 1.48, 3.7, 6.2, 8.0], "log10_prefactor": 19.3}], "SiHCl3*": [{"step": "SiHCl3* → SiCl3* + H*", "values": "as above"}, {"step": "SiHCl3* → SiHCl2* + Cl*", "rev-vdW-DF2": [-2.17, 0.18, 11.0, 11.3, 11.6], "r²SCAN+rVV10": [-2.09, 0.22, 10.6, 11.0, 11.3], "optB88-vdW": [-2.15, 0.2, 10.8, 11.1, 11.4], "RPBE": [-1.89, 0.23, 10.4, 10.8, 11.1], "bonds_at_the_saddle": "Cl–Si 2.17 Å", "log10_prefactor": 12.9}, {"step": "SiHCl3* → SiHCl3(g)", "rev-vdW-DF2": [0.97, 0.97, 6.6, 8.2, 9.3], "r²SCAN+rVV10": [1.0, 1.0, 6.3, 7.9, 9.1], "optB88-vdW": [1.03, 1.03, 5.9, 7.7, 8.9], "RPBE": [0.01, 0.01, 13.0, 13.1, 13.1], "log10_prefactor": 16.7}], "H2*": [{"step": "H2* → H2(g)", "values": "as above"}, {"step": "H2* → 2 H*", "values": "as above"}, {"step": "H2* + Cl* → Cl* + 2 H*", "note": "No minimum was found for HCl*, whose pieces stand for it.", "rev-vdW-DF2": [-0.09, 1.54, -4.0, -1.3, 0.6], "r²SCAN+rVV10": [-0.08, 1.61, -4.7, -1.9, 0.0], "optB88-vdW": [-0.07, 1.62, -4.9, -2.0, -0.1], "RPBE": [-0.02, 1.58, -4.4, -1.7, 0.3], "bonds_at_the_saddle": "H–H 1.48 Å, H–Cl 1.40 Å", "log10_prefactor": 12.2}], "CH3*": [{"step": "CH3* → CH2* + H*", "values": "as above"}, {"step": "CH3* → CH3(g)", "rev-vdW-DF2": [2.33, 2.33, -7.0, -2.9, -0.1], "r²SCAN+rVV10": [2.25, 2.25, -6.2, -2.2, 0.5], "optB88-vdW": [2.3, 2.3, -6.7, -2.7, 0.2], "RPBE": [1.8, 1.8, -1.4, 1.7, 3.9], "log10_prefactor": 17.5}]}, "the_precursor_alone": {"about": "One dose and purge of the precursor on the clean face at 400 °C, in rev-vdW-DF2's simulation.", "gases_given_off_less_taken_up_per_nm2": {"Ti(CH3)Cl3(g)": -110, "H2(g)": 89, "TiCl3(g)": 73, "C2H2(g)": 33, "TiCl4(g)": 27, "CH3(g)": 22, "CH4(g)": 3.4}, "left_on_each_nm2": {"C2*": 8.1, "Si*": 0.14}, "doubt": "For its gases to leave at 400 °C, the model's crowding has to weaken their binding: TiCl3's by at least 1.8 eV. On a real face they may stay, or react in another way.", "one_of_its_routes": "Ti(CH3)Cl3(g) → TiCl3(g) + CH3(g)", "steps": [{"step": "Ti(CH3)Cl3(g) → Ti(CH3)Cl3*", "values": "as above"}, {"step": "Ti(CH3)Cl3* → TiCl3* + CH3*", "values": "as above"}, {"step": "TiCl3* → TiCl3(g)", "rev-vdW-DF2": [4.41, 4.41, -28.2, -20.2, -14.6], "r²SCAN+rVV10": [4.48, 4.48, -29.0, -20.9, -15.2], "optB88-vdW": [4.41, 4.41, -28.2, -20.2, -14.7], "RPBE": [3.15, 3.15, -14.9, -9.2, -5.3], "log10_prefactor": 18.5}, {"step": "CH3* → CH3(g)", "values": "as above"}]}, "by_thermodynamics": {"about": "Each reactant's most favourable overall reaction by itself or with the film, whatever its rate, among the calculated solids and this network's gases, by rev-vdW-DF2's free energy at 300 °C.", "Ti(CH3)Cl3": {"reaction": "1/4 TiSi2(s) + Ti(CH3)Cl3(g) → 1/2 SiC(s) + 1/2 TiC(s) + 3/4 TiCl4(g) + 3/2 H2(g)", "electronic energy, and free energy at 200, 300 and 400 °C with each gas at 1 bar, in eV": {"rev-vdW-DF2": [-0.47, -1.2, -1.3, -1.4], "r²SCAN+rVV10": [-0.39, -1.12, -1.22, -1.32], "optB88-vdW": [-0.52, -1.25, -1.35, -1.45], "RPBE": [0.02, -0.71, -0.81, -0.91]}, "agreement": "The functionals agree on the sign at 300 °C, where they differ by up to 0.54 eV, or 46% of its mean size."}, "SiHCl3": {"reaction": "3/4 TiSi2(s) + SiHCl3(g) → 5/2 Si(s) + 3/4 TiCl4(g) + 1/2 H2(g)", "electronic energy, and free energy at 200, 300 and 400 °C with each gas at 1 bar, in eV": {"rev-vdW-DF2": [-0.21, -0.34, -0.36, -0.38], "r²SCAN+rVV10": [-0.17, -0.3, -0.32, -0.34], "optB88-vdW": [-0.52, -0.65, -0.67, -0.7], "RPBE": [-0.19, -0.32, -0.34, -0.36]}, "agreement": "The functionals agree on the sign at 300 °C, where they differ by up to 0.35 eV, or 83% of its mean size."}, "H2": "none"}, "decomposition_in_the_gas": {"method": "Single points in Gaussian bases in our DFT code, on PBE0-D3(BJ) structures, for the single steps that a search with the learned potential OrbMol-v2 found likeliest. Saddles have transition-state theory's rates, and bonds that break without one a ceiling, from rejoining at every collision. The rates are for 10 Pa of the vapour in 100 Pa of N2, and are forward ones alone, so less is lost where the products rejoin. Surfaces, chains and routes of several steps aren't counted, and can be far faster. Against 5 measured rates of silanes' and aluminium alkyls' eliminations at high pressure, the rates were off by a mean factor of 18.1 in ωB97M-V, 19.8 in PBE0-D3(BJ) and 86.0 in r²SCAN-D4. As free-energy barriers, in ωB97M-V, 8 differences between them of over 0.2 eV (0.68 on average) were 29% off, and 100% had the right sign. So ωB97M-V missed our pass mark (tenfold, with differences under 50% off and 85% right in sign). No transition metal's rate was checked, nor the slowing at low pressure. These rates aren't in the simulation.", "Ti(CH3)Cl3": {"fastest_at_400_°C": "Ti(CH3)Cl3 → TiCl3 + CH3", "log10 of a ceiling on the calculated channels' forward rate per second at 200, 300 and 400 °C": {"ωB97M-V": [-5.4, -1.9, 0.3], "PBE0-D3(BJ)": [-5.9, -2.3, 0.0], "r²SCAN-D4": [-7.2, -3.2, -0.7], "ωB97M(2)": [-7.0, -3.1, -0.6], "CCSD(T)": [-7.2, -3.2, -0.7]}}, "SiHCl3": {"fastest_at_400_°C": "SiHCl3 → SiCl2 + HCl", "log10 of the calculated channels' forward rate per second at 200, 300 and 400 °C": {"ωB97M-V": [-18.0, -12.5, -8.6], "PBE0-D3(BJ)": [-16.2, -11.0, -7.4], "r²SCAN-D4": [-15.6, -10.5, -7.0], "ωB97M(2)": [-18.8, -13.1, -9.2], "CCSD(T)": [-18.4, -12.8, -8.9]}}, "H2": {"fastest_at_400_°C": "H2 → 2 H", "log10 of a ceiling on the calculated channels' forward rate per second at 200, 300 and 400 °C": {"ωB97M-V": [-39.8, -31.6, -25.8], "PBE0-D3(BJ)": [-38.0, -30.1, -24.5], "r²SCAN-D4": [-39.4, -31.3, -25.6], "ωB97M(2)": [-39.8, -31.6, -25.8], "CCSD(T)": [-40.2, -31.9, -26.1]}}}}, "simulated_growth": {"about": "Simulated every 25 °C. Growth is the metal's atoms a nm² in the last cycle, and counts from 0.15. It's unlimited, as in chemical vapour deposition, if it's over 30 or if a dose of the precursor by itself still deposits over a quarter as much after 200 to 1,900 s of it, on the shared steps, which lack any traps or routes that this cycle's add. That deposit may then still be changing, by tenfold or more. What one reactant deposits otherwise is named at about that share, and etching is a net loss of the metal. Such rates assume an endless supply of gas. Self-limited growth needn't be saturated, since the cycle may clear the residues that stop a reactant by itself. A window is where growth is self-limited, the metal's share of the deposit is within 9 at.% of the film's, the precursor doesn't go on depositing with its residues, and no foreign solid is named. One is named only if it's favoured at the end of every dose (in unlimited growth, of the precursor's), among the elements and the incomplete set of compounds, nearly all binary, that were calculated. The face also has to hold over one atom a nm² of each of its foreign elements, even if only in whole ligands, so a solid may be favoured within a window too. Of several, the one that gains most for each of its atoms is named, though another may be more stable. Where the cycles swing, and no solid passes that test in all of them, one that passes it in over half of them is named. All four functionals put every checked deposition from a halide, a carbonyl or RuO4 too far uphill, by about half of its enthalpy's mean size, so a lack of growth, or etching, may be false even where they agree.", "doubt": "Any metal from the precursor by itself grows at this compound face's rates, though it would soon cover the face, so such growth may be false. The precursor's carbon has no sink in the model's main runs, so any that stays shuts the face, and limits the growth by assumption. A lack of deposition by the precursor alone, or a window's upper end, is therefore no sign that it's stable. In the other limit, if its carbon can also become graphite with no barrier, which may be too easy, the precursor alone first goes on depositing at 275 °C in rev-vdW-DF2. Only bare C atoms and chains become graphite, so any other fragments can jam the face, and delay that by over 100 K. TiCl3 leaves as fast as its vapour pressure in the model allows at 175 to 225 °C in rev-vdW-DF2; 200 to 250 °C in r²SCAN+rVV10; 225 to 250 °C in optB88-vdW. That rate is an upper bound, and the pressure can be several powers of ten off, so any etching, onset or end of growth there is unsure. Growth counts as self-limited at 375 to 450 °C in optB88-vdW, though it's unlimited at a lower temperature. Only thresholds tell the two apart, so it may still rise in step with the dose. At 225 °C in rev-vdW-DF2; 250 °C in r²SCAN+rVV10; 250 °C in optB88-vdW the cycles don't settle, but swing, and their mean is given. Such swings need the model's uniform layer, and may not be real. In rev-vdW-DF2 at 350 to 400 °C a dose converts or removes nearly all of the main solid in the one layer within reach, so with a deeper reach it might go on. Whether rev-vdW-DF2 has a window rests on which adsorbates are assumed to crowd each other.", "rev-vdW-DF2": {"outcomes": {"50 to 125 °C": "no growth of TiSi2, with solid C favoured", "150 to 200 °C": "no growth of TiSi2, with solid SiC favoured", "225 °C": "no growth of TiSi2", "350 °C": "self-limited growth; a dose converts or removes nearly all of the main solid within reach, so the amounts may depend on that assumed depth", "375 to 450 °C": "self-limited growth, off the film's composition; a dose converts or removes nearly all of the main solid within reach, so the amounts may depend on that assumed depth", "475 to 500 °C": "self-limited growth, off the film's composition, with solid TiC favoured; a dose converts or removes nearly all of the main solid within reach, so the amounts may depend on that assumed depth", "525 °C": "etching, with solid TiC favoured; a dose converts or removes nearly all of the main solid within reach, so the amounts may depend on that assumed depth", "550 to 650 °C": "etching, with solid C favoured; a dose converts or removes nearly all of the main solid within reach, so the amounts may depend on that assumed depth"}, "°C": [100, 150, 200, 250, 300, 350, 400], "Ti in a cycle": [0, 0, 0, 0.23, 0.68, 2.6, 6.5], "Si in a cycle": [0.039, 0, 0, 0.46, 1.4, 4.3, 6.8], "Ti from the precursor alone, with no sink for its carbon": [0, 0, 0, 0.0094, 0, 0, 0], "Ti from the precursor alone, if its residues can form solids, and its carbon graphite, with no barrier": [0, 0, 0, 0.14, 0.65, 4.5, 32], "still_changing_in_the_last_cycle": "125 °C", "where_the_layer_swings_from_cycle_to_cycle_so_that_the_last_ones'_mean_is_given": "200 to 225 °C", "C left in broken ligands by its first dose": [3.0, 3.4, 6.6, 6.9, 7.1, 8.1, 16], "at_225_°C_where_the_cycles_give_no_growth": {"left_on_each_nm2": {"Si*": 9.2, "TiCl2*": 3.0, "SiCH3*": 1.2, "TiCl3*": 0.29}}}, "r²SCAN+rVV10": {"outcomes": {"50 to 150 °C": "no growth of TiSi2, with solid C favoured", "175 to 200 °C": "no growth of TiSi2, with solid SiC favoured", "225 to 250 °C": "no growth of TiSi2", "400 to 650 °C": "self-limited growth, off the film's composition; a dose converts or removes nearly all of the main solid within reach, so the amounts may depend on that assumed depth"}, "°C": [100, 150, 200, 250, 300, 350, 400], "Ti in a cycle": [0, 0, 0, 0.021, 0.6, 1.4, 3.1], "Si in a cycle": [0, 0, 0, 0.038, 1.2, 2.7, 3.3], "Ti from the precursor alone, with no sink for its carbon": [0, 0, 0, 0.023, 0, 0, 0], "Ti from the precursor alone, if its residues can form solids, and its carbon graphite, with no barrier": [0, 0, 0, 0.007, 0.57, 1.9, 11], "still_changing_in_the_last_cycle": "150 °C", "where_the_layer_swings_from_cycle_to_cycle_so_that_the_last_ones'_mean_is_given": "225 to 250 and 650 °C", "C left in broken ligands by its first dose": [3.0, 3.0, 3.8, 7.5, 9.2, 12, 16], "at_250_°C_where_the_cycles_give_no_growth": {"left_on_each_nm2": {"Si*": 4.0, "SiCH3*": 3.2, "TiCl2*": 3.1, "TiCl3*": 0.22}}}, "optB88-vdW": {"outcomes": {"50 to 150 °C": "no growth of TiSi2, with solid C favoured", "175 °C": "no growth of TiSi2, with solid SiC favoured", "200 to 250 °C": "no growth of TiSi2", "300 °C": "self-limited growth, off the film's composition; a dose converts or removes nearly all of the main solid within reach, so the amounts may depend on that assumed depth; the precursor by itself deposits more if its residues can form TiC", "325 °C": "self-limited growth, off the film's composition; the precursor by itself deposits more if its residues can form TiC", "350 °C": "unlimited growth, off the film's composition, with solid TiC favoured; a dose converts or removes nearly all of the main solid within reach, so the amounts may depend on that assumed depth; the precursor by itself deposits more if its residues can form TiC", "375 to 450 °C": "self-limited growth, off the film's composition; a dose converts or removes nearly all of the main solid within reach, so the amounts may depend on that assumed depth; the precursor by itself deposits more if its residues can form TiC", "475 °C": "etching, with solid C favoured; a dose converts or removes nearly all of the main solid within reach, so the amounts may depend on that assumed depth; the precursor by itself deposits more if its residues can form TiC", "500 to 525 °C": "etching, with solid SiC favoured; a dose converts or removes nearly all of the main solid within reach, so the amounts may depend on that assumed depth; the precursor by itself deposits more if its residues can form TiC", "550 °C": "etching, with solid C favoured; a dose converts or removes nearly all of the main solid within reach, so the amounts may depend on that assumed depth; the precursor by itself deposits more if its residues can form TiC", "575 to 650 °C": "etching, with solid C favoured; a dose converts or removes nearly all of the main solid within reach, so the amounts may depend on that assumed depth"}, "°C": [100, 150, 200, 250, 300, 350, 400], "Ti in a cycle": [0, 0, 0, 0.062, 0.72, 1.1, 4.1], "Si in a cycle": [0, 0, 0, 0.1, 0.98, 1.1, 4.2], "Ti from the precursor alone, with no sink for its carbon": [0, 0, 0, 0.016, 0.027, 0.35, 0], "the same if its residues can form solids": [0, 0, 0, 0.026, 0.53, 4.7, 31], "Ti from the precursor alone, if its residues can form solids, and its carbon graphite, with no barrier": [0, 0, 0, 0.027, 0.92, 5.0, 35], "still_changing_in_the_last_cycle": "450 °C", "where_the_layer_swings_from_cycle_to_cycle_so_that_the_last_ones'_mean_is_given": "225 to 250 °C", "C left in broken ligands by its first dose": [3.0, 3.1, 5.8, 6.5, 6.5, 4.0, 8.1], "at_250_°C_where_the_cycles_give_no_growth": {"left_on_each_nm2": {"Si*": 13, "TiCl2*": 3.0, "SiCH3*": 0.44, "TiCl3*": 0.29}}}, "RPBE": {"outcomes": {"50 to 275 °C": "no growth of TiSi2, with solid C favoured", "300 °C": "self-limited growth, with solid C favoured", "325 to 375 °C": "self-limited growth, off the film's composition; a dose converts or removes nearly all of the main solid within reach, so the amounts may depend on that assumed depth; the precursor by itself deposits more if its residues can form TiC", "400 °C": "self-limited growth, with solid C favoured; a dose converts or removes nearly all of the main solid within reach, so the amounts may depend on that assumed depth; the precursor by itself deposits more if its residues can form TiC", "425 °C": "self-limited growth, off the film's composition, with solid C favoured; a dose converts or removes nearly all of the main solid within reach, so the amounts may depend on that assumed depth; the precursor by itself deposits more if its residues can form TiC", "450 °C": "self-limited growth, off the film's composition, with solid TiC favoured; a dose converts or removes nearly all of the main solid within reach, so the amounts may depend on that assumed depth; the precursor by itself deposits more if its residues can form TiC", "475 to 650 °C": "self-limited growth, off the film's composition; a dose converts or removes nearly all of the main solid within reach, so the amounts may depend on that assumed depth; the precursor by itself deposits more if its residues can form TiC"}, "°C": [100, 150, 200, 250, 300, 350, 400], "Ti in a cycle": [0, 0, 0, 0.044, 0.31, 1.8, 3.5], "Si in a cycle": [0, 0, 0, 0.056, 0.61, 2.1, 4.8], "Ti from the precursor alone, with no sink for its carbon": [0, 0, 0.0055, 0, 0, 0, 0], "the same if its residues can form solids": [0, 0, 0.0055, 0.029, 0.1, 1.1, 8.7], "Ti from the precursor alone, if its residues can form solids, and its carbon graphite, with no barrier": [0, 0, 0.0051, 0.023, 0.11, 1.1, 7.7], "still_changing_in_the_last_cycle": "50 °C", "C left in broken ligands by its first dose": [3.7, 4.4, 5.8, 5.1, 3.7, 2.2, 5.4], "at_275_°C_where_the_cycles_give_no_growth": {"left_on_each_nm2": {"Si*": 3.5, "SiCH3*": 2.5, "TiCl2*": 2.0, "TiCl3*": 0.83}, "most_limiting_step": "TiCl* → Ti* + Cl*, in the dose and purge of Ti(CH3)Cl3. Its barrier on the bare face is 0.87 eV. Made ten times faster both ways, it raises the growth a few cycles later from 0.12 to 0.33, the most of 23 tried that pile up no residue. Over the last 20 of 200 more cycles the mean growth is 0.3 with that haste, and 0.12 without. It makes a bare adatom, which real growth may not need."}}, "rev-vdW-DF2, if every adsorbate crowds every other": {"50 to 75 °C": "no growth of TiSi2, with solid TiC favoured", "100 to 175 °C": "no growth of TiSi2, with solid C favoured", "200 to 225 °C": "self-limited growth, off the film's composition, with solid TiC favoured", "250 to 275 °C": "no growth of TiSi2, with solid C favoured", "300 °C": "no growth of TiSi2, with solid C favoured; the precursor by itself deposits more if its residues can form TiC", "325 °C": "no growth of TiSi2, with solid C favoured", "350 °C": "unlimited growth, off the film's composition, with solid TiC favoured", "375 to 425 °C": "unlimited growth, off the film's composition, with solid TiH2 favoured", "450 to 650 °C": "unlimited growth, off the film's composition"}, "rev-vdW-DF2, if a metal atom can join or leave the film with one halogen, as at a kink": {"50 to 125 °C": "no growth of TiSi2, with solid C favoured", "150 °C": "no growth of TiSi2, with solid SiC favoured", "375 °C": "self-limited growth; a dose converts or removes nearly all of the main solid within reach, so the amounts may depend on that assumed depth", "400 to 425 °C": "self-limited growth, off the film's composition; a dose converts or removes nearly all of the main solid within reach, so the amounts may depend on that assumed depth", "450 °C": "etching; a dose converts or removes nearly all of the main solid within reach, so the amounts may depend on that assumed depth", "475 to 500 °C": "etching, with solid SiC favoured; a dose converts or removes nearly all of the main solid within reach, so the amounts may depend on that assumed depth", "525 to 650 °C": "etching, with solid C favoured; a dose converts or removes nearly all of the main solid within reach, so the amounts may depend on that assumed depth"}}, "one_simulated_cycle": {"about": "Cycle 48 of rev-vdW-DF2's simulation at 300 °C, on each nm². Only the largest amounts are given.", "doses": [{"dose": "Ti(CH3)Cl3", "gases_given_off_less_taken_up": {"Ti(CH3)Cl3(g)": -10, "H2(g)": 8.3, "TiCl4(g)": 5.3, "TiCl3(g)": 3.2, "C2H2(g)": 1.8, "CH4(g)": 0.51, "CH3(g)": 0.33}, "left_after_its_purge": {"Si*": 7.6, "SiCH3*": 2.4, "TiCl2*": 2.2, "C2*": 1.7, "TiCl3*": 0.37}, "change_in_solids": {"TiSi2(s)": 0.65, "TiSi(s)": 0.024}}, {"dose": "SiHCl3", "gases_given_off_less_taken_up": {"H2(g)": 4.8, "SiHCl3(g)": -3.0, "SiCl2(g)": 1.6, "TiCl4(g)": 0.88, "HCl(g)": 0.43}, "left_after_its_purge": {"Si*": 10, "C2*": 2.9, "TiCl3*": 1.7, "SiCl2*": 1.0, "Cl*": 0.14}, "change_in_solids": {"TiSi2(s)": 0.077, "TiSi(s)": -0.057}}, {"dose": "H2", "gases_given_off_less_taken_up": {"H2(g)": -11, "CH4(g)": 4.8, "HCl(g)": 1.1, "C2H4(g)": 0.48, "SiH2Cl2(g)": 0.0054}, "left_after_its_purge": {"Si*": 11, "TiCl3*": 1.4, "Cl*": 1.4, "TiCl2*": 0.25}, "change_in_solids": {"TiSi2(s)": -0.051, "TiSi(s)": 0.037}}]}, "simulated_window_up_to_400_°C": {"rev-vdW-DF2": "250 to 350 °C", "r²SCAN+rVV10": "275 to 375 °C", "optB88-vdW": "275 °C", "RPBE": "none", "agreement": "The functionals disagree on whether there is one.", "rev-vdW-DF2, if every adsorbate crowds every other": "none", "rev-vdW-DF2, if the steps whose tops weren't found have no barrier": "250 to 350 °C", "rev-vdW-DF2, if a metal atom can join or leave the film with one halogen, as at a kink": "175 to 375 °C", "what the precursor's own deposition leaves of each window if its carbon can also become graphite with no barrier": {"rev-vdW-DF2": "250 °C", "r²SCAN+rVV10": "none", "optB88-vdW": "none"}, "caveat": "Within rev-vdW-DF2's window, a long dose of the precursor by itself favours solid TiC. It might go on decomposing on that solid, which the model can't show, so a real window may end far lower.", "solids_within_a_cycle": "At 300 °C rev-vdW-DF2 favours solid C after Ti(CH3)Cl3, by 1.02 eV an atom; and C after SiHCl3, by 0.69 eV an atom. The model keeps such atoms on top, for another dose to remove, so a real film may be less pure, or that solid.", "self-limited growth, without the window's other conditions": {"rev-vdW-DF2": "250 to 400 °C", "r²SCAN+rVV10": "275 to 400 °C", "optB88-vdW": "275 to 325 and 375 to 400 °C", "RPBE": "300 to 400 °C"}}}